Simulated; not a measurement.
{"formula": "Ca3Cu2Zn4", "space_group": "C2/m", "property": "plasma frequency and Fermi velocity", "method": {"name": "r²SCAN", "program": "The DFT code and BoltzTraP2 26.3.1", "known_error": "In our tests on 28 metals, its plasma frequencies missed the measured ones by 13% in the median and were mostly too high, most of all in the magnets Fe and FeSn, at 1.7 and 2.6 times the measured."}, "notes": ["BoltzTraP2 interpolated the bands from 6620 irreducible k-points. The sums over the Fermi surface are at 300 K, without spin–orbit coupling. The plasma frequency is Drude's, unscreened. All electrons are taken to have one mean free path λ, which isn't calculated. Correlations that make electrons heavier are left out."], "structure": {"cell": {"a": 10.277, "b": 4.48, "c": 8.388, "beta": 106.74}, "sites": [["Ca", "2a", 0, 0, 0], ["Ca", "4i", 0.3669, 0, 0.3087], ["Cu", "4i", 0.3322, 0, 0.666], ["Zn", "4i", 0.1042, 0, 0.4258], ["Zn", "4i", 0.2762, 0, 0.9304]], "relaxed_in": "r²SCAN", "starting_structure": "a calculated one from the Alexandria database"}, "values": {"plasma_frequency_eV": 4.71, "rms_fermi_velocity_1e5_m_per_s": 5.69, "resistivity_times_mean_free_path_1e-16_ohm_m2": 13.9, "lowest_plasma_frequency_eV": 4.37, "highest_plasma_frequency_eV": 4.99, "resistivity_times_mean_free_path_along_best_axis_1e-16_ohm_m2": 12.4, "resistivity_times_mean_free_path_along_worst_axis_1e-16_ohm_m2": 15.6}, "ground_state": {"method": "r²SCAN", "program": "dft", "energy_above_hull_meV_per_atom": 46, "magnetic_order": "none"}, "notes_on_the_results": {"notes": ["The plasma frequency is 4.99 eV along b, 4.76 at 4° from c and 4.37 at 4° from the normal to the bc plane, with a root mean square of 4.71. On their own k-mesh, these sums have 0.54 states per eV and atom at the Fermi level.", "The resistivity times λ is 12.4 × 10⁻¹⁶ Ω m² along b, 14.1 at 11° from c and 15.6 at 11° from the normal to the bc plane, with a harmonic mean of 13.9."]}, "run_times": {"this_property": ["r²SCAN single point with band energies, 13 runs (9 atoms, 240 k-points): from 14 s (bands at 128 k-points) to 37 s (bands at 1,655 k-points) on 16 vCPUs (AMD EPYC), summing to 5.5 min.", "BoltzTraP2, band interpolation and Boltzmann transport, 4 runs (9 atoms, 6 bands): from 7 s (128 irreducible k-points) to 37 s (2,341 irreducible k-points) on 4 vCPUs (AMD EPYC), summing to 63 s.", "BoltzTraP2, band interpolation and Boltzmann transport (9 atoms, 6 bands, 6,620 irreducible k-points): 2.1 min on 32 vCPUs (AMD EPYC).", "Together these used 2.7 vCPU-hours."]}}